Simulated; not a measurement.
{"formula": "Ba2ZnSi2O7", "space_group": "C2/c", "property": "Bader charges", "method": {"name": "r²SCAN, with Bader's analysis of the density", "program": "our DFT code", "known_error": "In our tests on over 100 crystals, our DFT code's and VASP's mean charges of an element differed by 0.01 e in the median, and by about 0.3 e at most, in perchlorates, where our DFT code's match a calculation with all the electrons."}, "notes": ["Sites are numbered by element in the order of the structure's list, and are given only where an element's atoms differ by 0.05 e or more.", "A Bader charge is not an oxidation state: in a salt it's usually smaller, and in an alloy it also counts how the atoms share the space.", "Our own script averages the atoms' charges, and gives any maximum of the density on a bond between two like atoms of a non-metal or metalloid to those atoms.", "The remaining notes are on the crystal's structure and ground state.", "The gap in r²SCAN is typically 20 to 30% too narrow, by our tests."], "values": {"mean_charges_e": {"Ba": 1.65, "Zn": 1.34, "Si": 3.3, "O": -1.61}, "charges_of_unlike_sites_e": {"O1": -1.7, "O2": -1.57, "O3": -1.62, "O4": -1.57}, "mean_basin_volumes_Å3": {"Ba": 24.8, "Zn": 10.5, "Si": 2.9, "O": 16.1}}, "structure": {"cell": {"a": 8.44, "b": 10.74, "c": 8.447, "beta": 111.06}, "sites": [["Ba", "8f", 0.2263, 0.0424, 0.4737], ["Zn", "4e", 0, 0.7416, 0.25], ["Si", "8f", 0.1141, 0.2817, 0.1371], ["O", "4e", 0, 0.3333, 0.25], ["O", "8f", 0.0285, 0.3524, 0.9555], ["O", "8f", 0.1093, 0.1323, 0.1322], ["O", "8f", 0.199, 0.1573, 0.7649]], "relaxed_in": "r²SCAN", "starting_structure": "a measured one from the Crystallography Open Database"}, "ground_state": {"method": "r²SCAN", "program": "our DFT code", "energy_above_hull_meV_per_atom": 0, "magnetic_order": "none"}, "run_times": {"this_property": ["Our DFT code, r²SCAN single point with Bader charges (24 atoms, 120 k-points): 19 s on 16 vCPUs (Intel Xeon)."]}}